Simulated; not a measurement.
{"step": "Hf(HN(CH3)2)(NH2)* → Hf(NH2)* + HN(CH3)2*", "face": "HfN(100)", "about": "Part of a network of reactions for the thermal atomic layer deposition of HfN on itself. The slab was cut from the crystal at rev-vdW-DF2's lattice (a = 4.529 Å), and is 6.9 Å thick, with its lowest 50% of atoms held and Hf and N outermost. In rev-vdW-DF2 it had the lowest surface energy of 6 endings with the film's own formula, of 6 low-index faces that aren't polar, each in its smallest cell. In rev-vdW-DF2's tests of this slab with Cl, CO and an adatom, a finer k-mesh than the energies' moved an energy of adsorption by up to 0.02 eV (1.1%), a wider cell (where the site was the same) by 0.01 eV (0.6%), and more held layers by 0.07 eV (3.0%), where the percentages are of those energies' mean size. Its low work function can bring the program's warning of density in the vacuum, but 7.5 Å more vacuum moved the energies of NH₃, NH₂ and Br by at most 0.001 eV (0.1% of their binding). Vibrations are taken on a rigid slab, so by the reduced mass the stretch of a bond to one of its N, other than H's, can be a quarter or more too low.", "method": "Plane-wave PAW DFT in our DFT code. rev-vdW-DF2 made the structures and vibrations, from starts that learned potentials proposed, and r²SCAN+rVV10, optB88-vdW and RPBE are single points on those structures. optB88-vdW is close kin to rev-vdW-DF2, so their agreement shows little, and RPBE has no dispersion, so it binds large fragments too weakly. A star marks what is adsorbed. Each fragment is alone in its cell on a clean face, where a film that grows is crowded and rough. Energies are electronic, with no zero-point energy unless they say so. The slab is Hf40N40, with its lowest 40 atoms held, in a cell of 1.03 nm² by 25 Å, with a dipole correction. Its k-mesh is 2×2 shifted for structures and 3×3 for energies, which are extrapolated from a Gaussian smearing of 0.2 eV. Each energy had a search for lower electronic states. rev-vdW-DF2's also tested for a magnet, and the other methods have spin only where it found one. Wavenumbers are with the slab held still, so by the reduced mass the stretch of a bond to one of its atoms is too low, by up to about half where that atom is much the lighter. Reactants and products are each at their lowest found, and apart, from runs that aren't among those timed here. Atoms count as bonded within 1.22 times the sum of their covalent radii plus 0.1 Å, and hollows of different stacking aren't told apart.", "search": "The learned potential PET-MAD began 18 scans and 40 guesses with the bonds half made, and refined the lowest, which it also tried at 24 other places. Another learned potential climbed from 32 copies of the lowest tops. A second search began from a low pose of Hf(HN(CH3)2)(NH2)* that DFT had relaxed, and DFT also tried pulling that apart. DFT tried 5 of the lowest paths, and a lower one may exist. Moves between sites and conformers are taken to be faster than the step. One calculator jumped between all these structures, which is the likely cause of any warning on its trajectory's energy.", "known_errors": ["Against 15 barriers of small molecules on Ru, Rh, Ir and NiAl, derived from measurements (three are those of functionals that match molecular beams, one of them RPBE), the mean absolute error was 0.41 eV (46% of the mean size) in rev-vdW-DF2, 0.50 (55%) in r²SCAN+rVV10, 0.35 (39%) in optB88-vdW and 0.16 (18%) in RPBE. On average rev-vdW-DF2 put the 7 from the gas 0.56 eV (77%) too low, the 5 splittings on the surface 0.29 eV (31%) too low and the 3 recombinations 0.28 eV (22%) too high. In rev-vdW-DF2, 29 differences between them of over 0.2 eV (0.87 on average) were 58% off, and 86% had the right sign. So rev-vdW-DF2 missed our pass mark (0.2 eV and 25%, with differences under 50% off and 85% right in sign). RPBE met it. Trends between faces are barely tested. No measured case had a halogen, a precursor or a large ligand, or was on Mo or a silicide.", "In all 26 whole reactions that were checked against tabulated enthalpies (of metal halides, carbonyls and RuO₄), all four methods put the way from the gaseous precursor to the film too far uphill, by a mean 1.6 to 1.9 eV a molecule (47% to 57% of the mean size). Their spread doesn't show this error, and how it's shared among the steps is unknown.", "A random 162 steps were searched again on PET-MAD alone, about three times as hard and from another seed. In rev-vdW-DF2 its top was over 0.1 eV lower (about 14% of a typical barrier) in 24, and that much higher in 11. Only 10 of the lower ones were converged saddles that lead to the products, and those were at most 0.5 eV lower.", "As a test of the program alone, VASP made r²SCAN+rVV10 single points on the same structures for 1099 steps of smaller fragments without spin. Its barriers differed from our DFT code's by a mean 0.004 eV (0.6% of their mean size), and by at most 0.03."], "outcome": "On the lowest proposed path DFT found no saddle, and its start relaxed straight to the products. The top is no stationary point: DFT relaxed it with its reacting coordinates held where PET-MAD's path was highest, and with springs on any other bond within the adsorbate that was about to part.", "top_above_the_reactants_eV": {"r²SCAN+rVV10": 0.67, "optB88-vdW": 0.7, "RPBE": 1.13}, "reaction_energy_eV": {"rev-vdW-DF2": 0.11, "r²SCAN+rVV10": 0.02, "optB88-vdW": 0.06, "RPBE": 0.41, "range": "0.39 eV, 260% of their mean size (0.09 eV without RPBE)", "signs": "too near zero to tell"}, "rates": {"about": "By transition-state theory, at kT/h over the highest in free energy of the top and the two sides, with no tunnelling, diffusion or count of equivalent paths. Where two fragments meet, a constant is per site, and is to be multiplied by both coverages. The adsorbate's atoms vibrate harmonically on a rigid slab, with imaginary modes and those under 50 cm⁻¹ raised to that, which understates the entropy of what is loosely bound.", "°C": [200, 300, 400], "forward": {"rev-vdW-DF2_zero_point_change_to_the_top_eV": -0.01, "rev-vdW-DF2_prefactor_over_the_top_at_300_°C_per_s": "3.0e+11", "log10_rate_constant_per_s": {"rev-vdW-DF2": [3.8, 5.1, 6.1], "r²SCAN+rVV10": [4.5, 5.7, 6.6], "optB88-vdW": [4.2, 5.5, 6.4], "RPBE": [-0.4, 1.7, 3.1], "range": [4.9, 4.0, 3.5], "range_without_RPBE": [0.7, 0.6, 0.5]}}, "backward": {"rev-vdW-DF2_zero_point_change_to_the_top_eV": -0.04, "rev-vdW-DF2_prefactor_over_the_top_at_300_°C_per_s": "1.2e+12", "log10_rate_constant_per_s": {"rev-vdW-DF2": [5.8, 6.9, 7.7], "r²SCAN+rVV10": [5.6, 6.7, 7.5], "optB88-vdW": [5.7, 6.8, 7.6], "RPBE": [4.8, 6.1, 7.0], "range": [1.0, 0.8, 0.7], "range_without_RPBE": [0.2, 0.2, 0.2]}}}, "in_rev-vdW-DF2": {"apart": {"Hf(HN(CH3)2)(NH2)*": "Hf to 4 Hf and 1 N; N to 1 Hf", "Hf(NH2)*": "Hf to 4 Hf and 1 N; N to 1 Hf", "HN(CH3)2*": "N to 1 Hf"}, "along_the_path": {"top": {"eV_against_the_top_on_the_structures_mesh": 0.0, "parting_Hf1–C2_Å": 3.14, "bonded": "Hf to 4 Hf and 1 N; N to 1 Hf (×2)"}, "after": {"eV_against_the_top_on_the_structures_mesh": -0.12, "parting_Hf1–C2_Å": 3.81, "bonded": "Hf to 4 Hf and 1 N; N to 1 Hf (×2)"}}, "at_the_top": {"bonds_to_the_slab_Å": {"Hf1–N(s)": [2.06], "Hf1–Hf(s)": [2.97, 3.09, 3.1, 3.19], "N6–Hf(s)": [2.52], "N12–Hf(s)": [2.32]}, "own_bonds_Å": {"C2–N6": 1.47, "N6–C8": 1.48, "Hf1–N12": 2.16}, "bader_charge_e": -0.05, "bader_charges_e": {"Hf1": 0.8, "C2": 0.28, "N6": -1.03, "C8": 0.31, "N12": -1.34}, "work_function_eV": {"clean": 2.87, "with_it": 2.46}, "d_band_centre_of_the_bonded_atoms_when_clean_eV": 1.44, "moment_of_the_cell_μB": 0.69, "largest_move_of_a_slab_atom_Å": 0.19, "wavenumbers_cm-1": "36 67 77 81 105 130 148 160 184 233 266 298 309 424 431 467 555 603 857 934 979 1037 1100 1156 1207 1359 1377 1390 1404 1420 1435 1442 1456 2864 2890 2906 2940 2982 3012 3113 3257 3355", "structure_Å": "Hf1 0.00 0.00 2.02; C2 2.01 -1.94 3.44; H3 2.50 -2.49 4.27; H4 1.24 -2.58 2.98; H5 1.54 -1.05 3.88; N6 2.99 -1.53 2.42; H7 3.52 -2.38 2.13; C8 3.98 -0.60 2.98; H9 4.30 -0.90 4.00; H10 3.56 0.41 3.02; H11 4.89 -0.59 2.36; N12 1.06 1.86 2.30; H13 0.43 2.59 2.65; H14 1.98 2.00 2.75; Hf(s) 2.26 -1.11 0.04; Hf(s) -0.84 -2.15 -0.05; Hf(s) 1.22 1.99 -0.01; Hf(s) -1.90 0.98 -0.04; N(s) 0.18 -0.07 -0.04"}}, "notes": ["Another path has a saddle in rev-vdW-DF2, at +0.27 eV from this top."], "run_times": ["a search for a fragment's poses with the learned potential PET-MAD (94 atoms): 623 s on 16 vCPUs (AMD EPYC).", "a search for a step's saddles with the learned potential PET-MAD, 2 runs (94 atoms): 1,618 to 1,671 s each on 16 vCPUs (Intel Xeon).", "rev-vdW-DF2 search for a saddle and its ends in our DFT code, with the learned potential PET-MAD choosing the steps, 4 runs (94 atoms): 1,746 to 6,403 s each on 16 vCPUs (AMD EPYC, Intel Xeon).", "rev-vdW-DF2 relaxation of a slab in our DFT code (80 atoms): 41 s on 16 vCPUs (AMD EPYC).", "rev-vdW-DF2 single point on a slab in our DFT code, with a search for lower electronic states, 3 runs (80 to 94 atoms): 50 to 1,219 s each on 16 vCPUs (AMD EPYC, Intel Xeon).", "r²SCAN+rVV10 single point on a slab in our DFT code, with a search for lower electronic states, 2 runs (80 to 94 atoms): 185 to 1,028 s each on 16 vCPUs (AMD EPYC).", "optB88-vdW single point on a slab in our DFT code, with a search for lower electronic states, 2 runs (80 to 94 atoms): 68 to 703 s each on 16 vCPUs (AMD EPYC).", "RPBE single point on a slab in our DFT code, with a search for lower electronic states, 2 runs (80 to 94 atoms): 60 to 385 s each on 16 vCPUs (AMD EPYC).", "searches for saddles and their ends with a learned potential, and not DFT (94 atoms): 43 s on one shared H100.", "rev-vdW-DF2 force constants of an adsorbate by finite differences in our DFT code, 3 runs (94 atoms): 1,050 to 1,481 s each on 16 vCPUs (AMD EPYC, Intel Xeon)."]}